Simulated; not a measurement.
{"material": "amorphous Zn₆₆In₂₁Ga₁₃ oxide", "family": "amorphous oxide semiconductors", "design": {"base": "Zn", "second": "Ga", "second_percent": 13, "third": "In", "third_percent": 21, "fourth": null, "fourth_percent": 0}, "nominal_atomic_percent": {"Ga": 5.99, "In": 9.68, "O": 53.92, "Zn": 30.41}, "method": "One cell of this glass, which learned potentials quenched from the melt and DFT then relaxed. One cell's values scatter about the glass's. Springs kept the hot anions from pairing. So fast a quench leaves more disorder than a real glass has, and the composition may really crystallise or unmix. VASP then calculated the cells in r²SCAN+rVV10 at one k-point, without spin. A cell counts as relaxed if no force is over 0.15 eV/Å. A learned potential proposes how the ions follow a strain or a field, and directions in which it slides are pinned. That can leave one cell's modulus a fifth too high. The moduli are Voigt's averages, an upper bound. Neighbours are counted within 1.32 times the cation's usual distance to its three nearest anions, and their means are over the cations. The mean bond length averages each kind of bond's median. The formation energy is from the elements' crystals and molecules, whose runs had their own cutoff and k-meshes, with no correction. The electrons' responses are plain r²SCAN's. The spectrum is of independent electrons on a finer mesh, with the empty bands raised by HSE06's shift. Tauc's line is fitted where α is 30,000 to 200,000 per cm, and no gap is given where it ends well below the cells' lowest transitions. The index is at 633 nm, from ε∞ in a finite field, with that spectrum's dispersion.", "check_against_measurements": {"summary": "Against measurements on dense films and bulk glasses of oxides and oxynitrides, this method's mean error, and its root-mean-square error in a change, were: density 1% low and 5% (45 cases); Young's modulus 18% low and 21% (29 cases); index 1% high and 3% (34 cases); dielectric constant κ 3% low and 37% (76 cases); Tauc gap 13% low and 23% (31 cases, and 1 with no value). Over amorphous materials of all sorts, they were 1% high and 2% for 50 bond lengths, and 1% high and 13% for 53 coordination numbers. No formation energy or thermal conductivity was compared.", "properties": {"density": {"bar": "met", "least_change_taken_as_resolved": "12%"}, "Young's modulus": {"bar": "missed, with an error in a change of 21% (23% among films), against a bar of 11% and 64% for predicting no change", "least_change_taken_as_resolved": "26%"}, "refractive index": {"bar": "missed, with an error in a change of 4.1% among films, against a bar of 3.5% and 19% for predicting no change", "least_change_taken_as_resolved": "7%"}, "dielectric constant κ": {"bar": "missed, with an error in a change of 37% (45% among films), against a bar of 15% and 90% for predicting no change", "least_change_taken_as_resolved": "57%"}, "mean bond length": {"bar": "missed, with an error in a change of 2.7% among films, against a bar of 2% and 22% for predicting no change", "least_change_taken_as_resolved": "4%"}, "mean coordination number": {"bar": "missed, with an error in a change of 13% (15% among films), against a bar of 10% and 69% for predicting no change", "least_change_taken_as_resolved": "17%"}}}, "atoms_in_the_cell": {"Ga": 6, "In": 10, "O": 55, "Zn": 31}, "density_g_per_cm3": 5.83, "youngs_modulus_gpa": 86.45, "mean_coordination": 4.383, "mean_bond_length_angstrom": 2.01, "formation_energy_ev_per_atom": -1.663, "bulk_modulus_gpa": 85.331, "shear_modulus_gpa": 32.472, "failures": [], "structure_from_the_learned_potential": {"cubic_cell_side_angstrom": 10.87, "positions_angstrom": {"Ga": [[8.691, 0.897, 5.675], [9.747, 7.853, 2.902], [7.692, 3.171, 0.663], [0.035, 8.522, 5.846], [7.667, 8.727, 5.228], [0.553, 0.889, 4.927]], "In": [[6.145, 6.997, 7.95], [6.411, 3.379, 7.167], [7.703, 1.253, 8.963], [8.894, 6.697, 10.682], [3.636, 4.875, 6.738], [10.809, 10.745, 9.501], [9.307, 3.859, 4.961], [8.6, 9.081, 8.298], [2.898, 10.787, 10.581], [4.491, 2.805, 10.074]], "O": [[1.947, 4.406, 8.078], [2.082, 6.749, 9.998], [10.04, 4.642, 6.766], [9.651, 0.578, 4.041], [9.104, 8.473, 6.313], [8.092, 7.015, 8.757], [0.145, 7.685, 4.207], [10.677, 3.723, 3.387], [9.328, 2.373, 0.806], [8.699, 10.678, 10.03], [8.072, 8.362, 3.492], [6.485, 9.123, 8.364], [5.994, 6.192, 2.573], [4.101, 6.798, 7.389], [3.193, 8.179, 4.402], [8.286, 5.478, 4.271], [0.274, 1.938, 8.963], [0.705, 10.228, 5.996], [7.651, 2.521, 5.451], [3.311, 1.458, 9.061], [10.069, 5.352, 9.632], [3.024, 3.275, 3.258], [6.995, 5.358, 6.898], [4.784, 4.163, 8.434], [2.451, 9.245, 1.322], [8.199, 3.191, 8.391], [7.46, 0.374, 1.877], [5.346, 6.878, 10.025], [5.98, 1.314, 7.673], [4.949, 10.224, 10.316], [1.879, 9.957, 8.846], [0.945, 0.571, 0.402], [8.856, 0.263, 7.432], [4.132, 4.576, 0.267], [4.986, 3.738, 5.511], [7.195, 10.536, 5.207], [9.596, 6.329, 1.812], [1.854, 6.08, 2.254], [3.981, 1.392, 0.959], [5.364, 9.564, 2.338], [1.009, 7.477, 6.989], [6.17, 7.751, 5.701], [10.201, 9.184, 1.717], [5.084, 1.237, 4.211], [1.601, 0.554, 3.404], [7.573, 8.238, 0.591], [10.337, 8.674, 9.418], [7.427, 3.18, 2.566], [2.198, 1.683, 6.086], [10.309, 2.105, 5.902], [7.519, 4.987, 0.42], [4.16, 10.069, 6.722], [2.07, 5.258, 5.34], [1.2, 3.979, 0.588], [6.469, 2.125, 10.573]], "Zn": [[1.977, 2.395, 7.989], [1.22, 8.052, 8.803], [8.947, 1.59, 2.556], [5.037, 10.546, 8.414], [3.637, 9.069, 2.857], [5.753, 0.454, 0.899], [2.86, 4.442, 1.675], [8.767, 5.293, 8.091], [3.777, 5.888, 9.474], [2.327, 10.599, 6.998], [0.794, 10.31, 2.049], [10.036, 2.854, 7.711], [8.579, 9.921, 0.967], [0.786, 5.603, 6.868], [5.679, 5.716, 0.713], [4.183, 8.228, 5.998], [2.056, 7.434, 0.91], [2.949, 1.505, 2.498], [6.522, 7.997, 2.312], [6.416, 10.771, 3.42], [6.247, 2.844, 4.029], [0.09, 4.961, 1.89], [1.471, 3.893, 4.179], [1.929, 6.816, 4.083], [7.791, 5.287, 2.454], [5.51, 0.402, 5.963], [1.041, 5.03, 9.786], [3.642, 2.339, 5.002], [6.674, 5.995, 5.043], [6.056, 8.652, 10.335], [0.234, 2.407, 0.091]]}}, "structure_relaxed_by_dft": {"cubic_cell_side_angstrom": 10.841, "positions_angstrom": {"Ga": [[8.674, 0.899, 5.655], [9.716, 7.823, 2.892], [7.677, 3.17, 0.652], [0.036, 8.495, 5.835], [7.635, 8.693, 5.221], [0.562, 0.89, 4.919]], "In": [[6.123, 6.971, 7.904], [6.392, 3.38, 7.131], [7.682, 1.25, 8.936], [8.914, 6.72, 10.63], [3.623, 4.866, 6.716], [10.767, 10.699, 9.493], [9.258, 3.874, 4.947], [8.566, 9.053, 8.278], [2.885, 10.759, 10.566], [4.482, 2.803, 10.047]], "O": [[1.949, 4.385, 8.057], [2.073, 6.723, 9.987], [10.008, 4.641, 6.743], [9.637, 0.56, 4.018], [9.075, 8.433, 6.307], [8.058, 6.988, 8.725], [0.143, 7.656, 4.198], [10.615, 3.686, 3.361], [9.318, 2.371, 0.791], [8.666, 10.637, 10.004], [8.044, 8.363, 3.474], [6.456, 9.1, 8.331], [5.991, 6.145, 2.636], [4.068, 6.784, 7.382], [3.161, 8.176, 4.4], [8.293, 5.519, 4.253], [0.27, 1.912, 8.933], [0.687, 10.204, 6.001], [7.619, 2.518, 5.426], [3.304, 1.447, 9.038], [10.046, 5.329, 9.6], [3.009, 3.256, 3.267], [6.952, 5.352, 6.812], [4.778, 4.154, 8.404], [2.446, 9.229, 1.313], [8.175, 3.191, 8.355], [7.449, 0.398, 1.871], [5.343, 6.852, 9.999], [5.962, 1.318, 7.648], [4.925, 10.193, 10.299], [1.86, 9.922, 8.841], [0.938, 0.565, 0.406], [8.845, 0.258, 7.416], [4.139, 4.565, 0.278], [4.961, 3.726, 5.484], [7.174, 10.51, 5.203], [9.598, 6.316, 1.78], [1.852, 6.049, 2.26], [3.98, 1.398, 0.952], [5.352, 9.542, 2.332], [1.033, 7.462, 6.971], [6.122, 7.734, 5.668], [10.181, 9.149, 1.697], [5.055, 1.227, 4.171], [1.625, 0.532, 3.409], [7.551, 8.201, 0.6], [10.29, 8.608, 9.426], [7.42, 3.184, 2.563], [2.175, 1.685, 6.07], [10.279, 2.119, 5.871], [7.515, 4.996, 0.415], [4.138, 10.061, 6.708], [2.061, 5.228, 5.33], [1.228, 3.958, 0.58], [6.453, 2.119, 10.533]], "Zn": [[1.97, 2.386, 7.974], [1.224, 8.018, 8.793], [8.959, 1.603, 2.547], [5.012, 10.527, 8.401], [3.611, 9.09, 2.868], [5.745, 0.457, 0.901], [2.87, 4.418, 1.687], [8.727, 5.275, 8.059], [3.768, 5.878, 9.455], [2.31, 10.572, 6.994], [0.784, 10.286, 2.06], [10.022, 2.855, 7.686], [8.545, 9.893, 0.98], [0.78, 5.592, 6.862], [5.682, 5.701, 0.726], [4.15, 8.22, 5.995], [2.037, 7.413, 0.927], [2.987, 1.48, 2.52], [6.49, 7.965, 2.312], [6.427, 10.734, 3.411], [6.209, 2.845, 3.995], [0.095, 4.926, 1.871], [1.438, 3.86, 4.174], [1.924, 6.787, 4.083], [7.828, 5.27, 2.432], [5.491, 0.403, 5.94], [1.046, 5.002, 9.754], [3.625, 2.329, 5.0], [6.589, 5.982, 4.917], [6.033, 8.625, 10.308], [0.257, 2.4, 0.082]]}}, "run_times": ["melt and quench on the learned potential PET-MAD-S 1.6 (with VASP's single points, to correct its pressure), 6 runs (102 atoms): 1,860 to 5,052 s each on 16 vCPUs (AMD EPYC, Intel Xeon).", "r²SCAN+rVV10 relaxation in VASP, 6 runs (102 atoms): 1,138 to 2,992 s each on 16 vCPUs (AMD EPYC, Intel Xeon).", "r²SCAN response to a field in VASP, 4 runs (102 atoms): 2,365 to 3,202 s each on 16 vCPUs (AMD EPYC, Intel Xeon).", "r²SCAN+rVV10 force constants in VASP, 4 runs (102 atoms): 1,660 to 2,537 s each on 16 vCPUs (AMD EPYC, Intel Xeon).", "r²SCAN+rVV10 elastic constants in VASP, 6 runs (102 atoms): 2,510 to 5,273 s each on 16 vCPUs (AMD EPYC, Intel Xeon).", "HSE06 levels in VASP, 4 runs (102 atoms): 264 to 585 s each on 16 vCPUs (AMD EPYC, Intel Xeon).", "r²SCAN optical spectrum in VASP, 4 runs (102 atoms): 1,284 to 3,656 s each on 16 vCPUs (AMD EPYC, Intel Xeon)."]}